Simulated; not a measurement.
{"formula": "Cs2HfF6", "space_group": "P-3m1", "property": "band gap under pressure", "method": {"name": "r²SCAN, from cells of slightly less and more volume with the shape and atoms relaxed, at 0 K", "program": "dft", "known_error": "In our tests of r²SCAN on nine mostly stiff crystals without moments, the gap's dE/d ln V was on average 1.0 eV from the measured one and its dE/dP 7 meV per GPa, though a soft crystal's error per GPa can be many times that."}, "notes": ["The slopes leave out spin–orbit coupling, which can change them.", "The remaining notes are on the crystal's structure and ground state.", "The gap of a halide in r²SCAN is typically 25 to 35% too narrow, by our tests."], "caution": "Some of these results are doubtful; see the notes after them.", "values": {"gap_slope_with_pressure_meV_per_GPa": null, "gap_slope_with_log_volume_eV": null, "least_direct_gap_slope_with_log_volume_eV": null, "hydrostatic_bulk_modulus_GPa": 24.6}, "structure": {"cell": {"a": 6.382, "c": 4.982}, "sites": [["Cs", "2d", "1/3", "2/3", 0.3033], ["Hf", "1a", 0, 0, 0], ["F", "6i", 0.1514, 0.8486, 0.7778]], "relaxed_in": "r²SCAN", "starting_structure": "a measured one from the Crystallography Open Database"}, "ground_state": {"method": "r²SCAN", "program": "dft", "energy_above_hull_meV_per_atom": 0, "band_gap_eV": 8.27, "band_gap_with_spin_orbit_eV": 8.21, "magnetic_order": "none"}, "notes_on_the_results": {"notes": ["With 2% less and more volume (steps of 0.02 in ln V), and the shape and atoms relaxed, the pressure changes by +0.52 and −0.46 GPa, which is a bulk modulus of 24.6 GPa. Each 1% of volume changes a by 0.25% and c by 0.50%.", "The r²SCAN gap changes by +26 meV when squeezed and by −46 meV when stretched. Those make no single slope. The squeezed side alone gives a dE/d ln V of −1.32 eV and the stretched side −2.28, and neither counts as a result.", "The least direct gap changes by +20 meV when squeezed and by −41 meV when stretched. Those make no single slope. The squeezed side alone gives a dE/d ln V of −1.00 eV and the stretched side −2.06, and neither counts as a result.", "The remaining notes are on the crystal's structure and ground state.", "Learned potentials relaxed some other structures of this formula and put them higher, and DFT didn't calculate them, so one may still be lower."]}, "run_times": {"this_property": ["r²SCAN relaxation in a fixed cell, 5 runs (9 atoms, 243 k-points): from 6 s (1 step) to 9 s (4 steps) on 16 vCPUs (AMD EPYC), summing to 35 s.", "r²SCAN single point with band energies, 3 runs (9 atoms): from 10 s (80 k-points, bands at 51 k-points) to 11 s (60 k-points, bands at 52 k-points) on 4 vCPUs (AMD EPYC), summing to 32 s.", "Together these used 11 vCPU-minutes."]}}